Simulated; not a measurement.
{"formula": "ThOTe", "space_group": "P4/nmm", "property": "relaxed structure and ground state", "method": {"name": "optB88-vdW", "program": "VASP 6.6.1", "in_general": "The crystal is relaxed with density functional theory in VASP, a plane-wave PAW code, using optB88-vdW, a nonlocal van der Waals functional, with spin. DFT starts from a learned potential's guess (PET-MAD or PET-OMat) where that lies near the starting structure, and from the starting structure too where the guess goes far. A few collinear magnetic orders are tried wherever a moment survives, and the relaxation keeps the starting symmetry unless such an order lowers it. All this is at 0 K, for perfectly ordered crystals, without zero-point energy, spin–orbit coupling or a Hubbard U. VASP gives the energies, forces and stresses, and our own optimiser moves the atoms and the cell, with the stress corrected for the finite cutoff.", "caveats": ["Spin–orbit coupling, which is left out, may narrow or close this gap. In our tests on 257 tellurides, pooled over methods from PBE and r²SCAN to hybrids and G₀W₀, it took 0.2 eV off the gap in the median, and up to 0.6."]}, "notes": ["Thorium has no stable isotope, so this crystal is radioactive."], "structure": {"origin_choice": 2, "cell": {"a": 4.148, "c": 7.665}, "sites": [["Th", "2c", 0.25, 0.25, 0.1678], ["O", "2a", 0.75, 0.25, 0], ["Te", "2c", 0.25, 0.25, 0.6366]], "relaxed_in": "optB88-vdW", "starting_structure": "a measured one from the Crystallography Open Database", "before_relaxation": {"space_group": "P4/nmm", "origin_choice": 2, "cell": {"a": 4.128, "c": 7.558}, "sites": [["Th", "2c", 0.25, 0.25, 0.1708], ["O", "2a", 0.75, 0.25, 0], ["Te", "2c", 0.25, 0.25, 0.6348]]}}, "values": {"volume_Å3_per_atom": 21.98, "density_g_per_cm3": 9.46, "formation_energy_eV_per_atom": -2.807, "band_gap_eV": 0.37, "least_direct_gap_eV": 0.37, "magnetic_order": "none"}, "measured": ["Measured at an unlisted temperature: a = 4.128 Å and c = 7.558 Å (Beck and Dausch, Zeitschrift für anorganische und allgemeine Chemie 571, 162, 1989; COD 1539644). The relaxed volume is 2.4% larger. In the measured cell, the relaxed fractional coordinates put every atom within 0.03 Å of its measured place."], "notes_on_the_results": {"notes": ["Relaxed ThOTe: space group P4/nmm, 6 atoms in the primitive cell, 21.98 Å³ per atom, 9.46 g/cm³", "Neighbours: Th has 4 O at 2.44 Å and 5 Te (4 at 3.29 and 1 at 3.59 Å) [1 more Te at 4.07 Å]. O has 4 Th at 2.44 Å. Te has 5 Th (4 at 3.29 and 1 at 3.59 Å). The shortest Th–Th distance is 3.90 Å.", "DFT ends in this structure both from the starting structure and from a learned potential's guess.", "Formation energy: −2.807 eV per atom, from fcc Th (space group Fm-3m), O₂ molecules and trigonal Te (space group P3_121).", "Magnetism: no moments survive from a start with parallel spins.", "Band gap (optB88-vdW): 0.37 eV, direct, at Γ. Spin–orbit coupling, which is left out, may narrow or close this gap. In our tests on 257 tellurides, pooled over methods from PBE and r²SCAN to hybrids and G₀W₀, it took 0.2 eV off the gap in the median, and up to 0.6."]}, "run_times": {"this_calculation": ["VASP, optB88-vdW single point, 5 runs (6 atoms): from 32 s to 50 s (both of those: 144 k-points) on 16 vCPUs (AMD EPYC), summing to 3.3 min.", "The learned potential PET-OMat, finite-difference Hessian to precondition DFT's relaxation, 3 runs (6 atoms): 7 to 8 s each on 4 vCPUs (Intel Xeon), summing to 23 s.", "VASP, optB88-vdW relaxation, 3 runs (6 atoms): from 59 s (75 k-points, 3 steps) to 3.6 min (64 k-points, 9 steps) on 16 vCPUs, summing to 6.8 min.", "VASP, optB88-vdW single point with band energies (6 atoms, 150 k-points, bands at 111 k-points): 69 s on 16 vCPUs (AMD EPYC).", "Together these used 3.0 vCPU-hours."]}}